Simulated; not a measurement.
{"formula": "Ca2Co5C4", "space_group": "Fmmm", "property": "electric field gradients and quadrupole couplings", "method": {"name": "r²SCAN", "program": "dft", "known_error": "In our tests on 74 crystals, none a known magnet or with a U, 83 quadrupole couplings lay typically 10% from the measured ones, but small ones can be far off, and in four salts with nearly degenerate d orbitals Fe's Mössbauer splittings were mostly 1.6 to 3 times too large."}, "notes": ["The gradients are for atoms at rest. Vzz is the tensor's principal value of largest size. A coupling is the size of eQVzz/h, for the isotope's tabulated quadrupole moment Q (Stone, IAEA, INDC(NDS)-0833, 2021). A site's number counts its element's sites in the structure's order.", "The gradients are those of the magnetic state, whose order, uneven filling of the orbitals or slight distortion can give a site a gradient or an asymmetry that the structure's symmetry forbids. Where it makes a site's atoms differ, the largest is given. An NQR line leaves out the hyperfine field of that order, which would split it.", "The remaining notes are on the crystal's structure and ground state.", "r²SCAN puts the magnetic metals Cr, Fe and Co too low in energy beside many of their compounds, so one that has been made can seem unstable, most of all where that element is among its competing phases.", "r²SCAN can give a metal moments that are too large, or that the real one lacks, and can choose the wrong order."], "caution": "Some of these results are doubtful; see the notes after them.", "values": {"sites": {"Ca": {"Vzz_1e21_V_per_m2": -2.6, "asymmetry": 0.36, "isotope": "43Ca", "quadrupole_coupling_size_MHz": 2.57, "highest_NQR_line_MHz": 0.543}, "Co1": {"Vzz_1e21_V_per_m2": -2.78, "asymmetry": 0.83, "Vzz_axis": "along c", "isotope": "59Co", "quadrupole_coupling_size_MHz": 28.2, "highest_NQR_line_MHz": 5.61}, "Co2": {"Vzz_1e21_V_per_m2": 4.35, "asymmetry": 0.46, "Vzz_axis": "at 44° to its shortest bond (to C)", "isotope": "59Co", "quadrupole_coupling_size_MHz": 44.2, "highest_NQR_line_MHz": 9.27}, "Co3": {"Vzz_1e21_V_per_m2": 1.46, "asymmetry": 0.52, "Vzz_axis": "along c", "isotope": "59Co", "quadrupole_coupling_size_MHz": 14.8, "highest_NQR_line_MHz": 3.09}, "C": {"Vzz_1e21_V_per_m2": 0.92, "asymmetry": 0.34}}}, "structure": {"cell": {"a": 4.975, "b": 9.499, "c": 9.923}, "sites": [["Ca", "8i", 0, 0, 0.3475], ["Co", "4a", 0, 0, 0], ["Co", "8e", 0.25, 0.25, 0], ["Co", "8f", 0.25, 0.25, 0.25], ["C", "16m", 0, 0.1598, 0.1295]], "relaxed_in": "r²SCAN", "starting_structure": "a calculated one, made by putting other elements into a structure from the Materials Project or the Crystallography Open Database and relaxing it with the learned potential PET-OMat"}, "ground_state": {"method": "r²SCAN", "program": "dft", "energy_above_hull_meV_per_atom": 175, "magnetic_order": "ferrimagnetic", "kind_of_order_is_decided_in_this_method": false}, "notes_on_the_results": {"notes": ["By Löwdin's projections, Co1's d orbitals hold 7.77 electrons, and dxy + dx²−y² − (dxz + dyz)/2 − dz² is +0.08, with z along the axis of Vzz; Co2's d orbitals hold 7.81 electrons, and dxy + dx²−y² − (dxz + dyz)/2 − dz² is +0.26, with z along the axis of Vzz; Co3's d orbitals hold 7.76 electrons, and dxy + dx²−y² − (dxz + dyz)/2 − dz² is +0.19, with z along the axis of Vzz. These counts move charge from anions to cations, so they compare only between sites with like neighbours, and to about 0.03 electron. A positive imbalance makes Vzz more positive, but uneven p orbitals, which aren't counted, often outweigh it.", "At Ca and C, a coarser mesh of k-points may change the gradient by up to a quarter, or by 0.04 × 10²¹ V/m² where it is small.", "Where the asymmetry is near 1, Vzz's sign and axis say little.", "The remaining notes are on the crystal's structure and ground state.", "The magnetic order is undecided, since the lowest states are too close to rank with confidence."]}, "run_times": {"this_property": ["r²SCAN single point with electric field gradients, 2 runs (11 atoms, spin-polarised): 44 s (768 k-points) and 99 s (1,920 k-points) on 16 vCPUs (AMD EPYC).", "r²SCAN single point (11 atoms, 720 k-points, spin-polarised): 52 s on 16 vCPUs (AMD EPYC).", "Together these used 52 vCPU-minutes."]}}